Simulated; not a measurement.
{"formula": "ZnGa2Sn", "space_group": "Cmcm", "property": "orbital make-up of the electronic states", "method": {"name": "r²SCAN, with Löwdin's projections of the states", "program": "our DFT code", "known_error": "In our tests on 61 crystals, our DFT code and VASP agreed within 0.05 eV on a centre and 1 point on a share nine times in ten, but another choice of orbitals often changes a share by 10 to 60% of itself, and typically moves a centre by 0.1 eV, or by 0.3 for an early metal's d and 0.7 for a metal's p."}, "notes": ["Our DFT code projects the states on free atoms' orbitals, made orthogonal by Löwdin's method, and our own script averages over energy, so counts and shares are approximate.", "A shell's centre is the mean energy of the middle 80% of its filled states, over all its element's atoms, and its marks are the means around their 10% and 90% points. Its count includes its share of the bonds, so a formally empty shell has one too.", "In our tests against measurement (in arXiv:1505.05245 and arXiv:2007.11150), r²SCAN put the d states of Zn and Cd 1.6 to 3.2 eV too high.", "Energies are from the Fermi level, and states are counted down to −17 eV. A shell may have gaps between its marks, so its centre is a mean and needn't be a level. Weight in a distant band can pull a mark far out, and the centre too.", "Densities of states are of both spins, and are converged to about 5%, except beside narrow peaks and in dips. Those at the Fermi level are averaged over about 0.1 eV, so beside a steep edge they take in its tail.", "The rest of the states lies in shells that aren't named, such as most elements' outer s, or in no orbital, as between the atoms. Most metals' empty p shells aren't projected on, so their neighbours' counts and shares take in part of that weight.", "These states are calculated without spin–orbit coupling, which would split Sn 5p.", "The remaining notes are on the crystal's structure and ground state.", "r²SCAN puts grey tin, the reference for Sn, about 0.1 eV per atom too far below white tin, the metal (against the real difference in Mehl et al., arXiv:2010.07168). So a metal's formation energy can be about 0.1 eV too high for each Sn atom, as our fit to measured intermetallics also finds, with a wide scatter. That changes its energy above the hull only where elemental Sn is a competing phase."], "values": {"filled_shells": {"Zn 3d": {"electrons_per_atom": 9.9, "centre_eV": -7.75, "lower_mark_eV": -8.0, "upper_mark_eV": -7.4}, "Ga 4s": {"electrons_per_atom": 1.4, "centre_eV": -5.76, "lower_mark_eV": -9.9, "upper_mark_eV": -1.4}, "Ga 4p": {"electrons_per_atom": 2.2, "centre_eV": -3.93, "lower_mark_eV": -8.9, "upper_mark_eV": -0.7}, "Sn 5s": {"electrons_per_atom": 1.6, "centre_eV": -6.33, "lower_mark_eV": -10.3, "upper_mark_eV": -1.6}, "Sn 5p": {"electrons_per_atom": 2.2, "centre_eV": -3.77, "lower_mark_eV": -8.7, "upper_mark_eV": -0.7}}, "states_at_the_fermi_level_per_eV_per_atom": 0.31, "mean_states_per_eV_per_atom_in_ranges_from_the_fermi_level": {"−1.5 to 0 eV": 0.37, "−0.3 to 0 eV": 0.33, "0 to 0.3 eV": 0.31, "0 to 1.5 eV": 0.38}, "shares_at_the_fermi_level_percent": {"Ga 4p": 43, "Sn 5p": 25, "Ga 4s": 13, "Sn 5s": 6, "Zn 3d": 1, "the rest": 12}, "states_at_the_fermi_level_per_eV_per_atom_of_its_element": {"Zn 3d": 0.01, "Ga 4s": 0.082, "Ga 4p": 0.27, "Sn 5s": 0.079, "Sn 5p": 0.31}}, "structure": {"cell": {"a": 4.25, "b": 10.983, "c": 6.806}, "sites": [["Zn", "4c", 0, 0.2288, 0.25], ["Ga", "8f", 0, 0.3735, 0.5485], ["Sn", "4c", 0, 0.9609, 0.25]], "relaxed_in": "r²SCAN", "starting_structure": "a calculated one from the Alexandria database"}, "ground_state": {"method": "r²SCAN", "program": "our DFT code", "energy_above_hull_meV_per_atom": 155, "magnetic_order": "none"}, "notes_on_the_results": {"notes": ["Within 1.5 eV of the Fermi level the density of states, per eV and atom and averaged over about 0.1 eV, is highest (0.43) at the upper end of that range. Within 1.5 eV of the Fermi level it is lowest (0.30) at +0.05 eV."]}, "run_times": {"this_property": ["Our DFT code, r²SCAN single point with density of states (8 atoms, 405 k-points, 2,890-point k-mesh for the density of states): 24 s on 16 vCPUs (AMD EPYC)."]}}